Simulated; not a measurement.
{"formula": "CuZnPdF6", "space_group": "P-31c", "property": "magnetic ground state among collinear orders", "method": {"name": "r²SCAN", "program": "dft", "known_error": "On insulators without a U in our tests, it told rightly whether a magnet has a net moment or is an antiferromagnet in 124 of 135, missed measured ordered moments by 0.4 μB on average, and gave an order to 9 of 22 that really have none. Its competing phases and elements may have used one too. Put on one zero, their energies agreed within 0.13 meV per atom in nine of ten, but about one magnetic run in fifty ended in another state."}, "notes": ["The moments are spins alone, and a site's is that within a sphere whose radius is about 0.4 of its atom's shortest bond."], "caution": "Some of these results are doubtful; see the notes after them.", "structure": {"cell": {"a": 5.237, "c": 9.222}, "sites": [["Cu", "2c", "1/3", "2/3", 0.25], ["Zn", "2d", "2/3", "1/3", 0.25], ["Pd", "2b", 0, 0, 0], ["F", "12i", 0.002, 0.3471, 0.1334]], "relaxed_in": "r²SCAN", "starting_structure": "a calculated one from the Alexandria database"}, "values": {"magnetic_order": "ferrimagnetic", "kind_of_order_is_decided_in_this_method": false, "net_moment_μB_per_formula_unit": 1.0, "magnetisation_T": 0.11, "site_moments_μB": {"Cu": -0.74, "Pd": 1.41, "F": [0.05, 0.0]}, "list_of_orders": [{"order": "the ground state's order (spins opposed in all of the Cu–Pd pairs at 3.73 Å, all at 3.81 Å and all at 3.87 Å)", "energy_meV_per_magnetic_atom": -29}, {"order": "spins opposed in all of the Cu–Pd pairs at 3.73 Å, all at 3.81 Å and none at 3.87 Å", "energy_meV_per_magnetic_atom": -28}, {"order": "spins opposed in all of the Cu–Pd pairs at 3.73 Å, none at 3.81 Å and half at 3.87 Å", "energy_meV_per_magnetic_atom": -24}, {"order": "spins opposed in half of the Cu–Pd pairs at 3.73 Å, half at 3.81 Å and half at 3.87 Å", "energy_meV_per_magnetic_atom": -18.1}, {"order": "parallel spins", "energy_meV_per_magnetic_atom": 0}]}, "ground_state": {"method": "r²SCAN", "program": "dft", "energy_above_hull_meV_per_atom": 34}, "notes_on_the_results": {"notes": ["By their coarse meshes of k-points, the list's energies can be several meV off.", "The magnetic order is undecided, since the lowest states are too close to rank with confidence. One of them has opposed spins and no net moment, and the values are for another. Spins are opposed in all of the Cu–Pd pairs at 3.80 Å and in none of the Pd–Pd pairs at 4.61 Å.", "This is the lowest state found from 20 collinear starts. The list's distances and energies, per Cu or Pd atom, are from rougher runs with fewer k-points, on one structure close to the final one. The lowest of them had no final run. Some spins of a parallel start turned over by themselves, so there is no relaxed parallel state to compare with. The list leaves out further states, from −7.2 up.", "The state that parallel spins led to gains 104 meV per Cu or Pd atom on leaving the crystal's symmetry, under which the electrons share a degenerate level's orbitals equally. That comes from filling some of those orbitals rather than others, together with the distortion, and mostly from the filling if the atoms hardly move.", "A distortion to a lower symmetry strains the crystal by up to 2.9% and shifts atoms by up to 0.07 Å, which is averaged out in the structure that is given. Before that averaging, Cu has 6 F (2 at 1.89 and 4 at 2.08 Å); Pd has 6 F (2 at 2.17, 2 at 2.18 and 2 at 2.22 Å).", "Without a U, the gap in r²SCAN of a compound with moments on an open d shell can be several times too narrow."]}}